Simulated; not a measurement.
{"material": "amorphous Si₂N₂O", "defect": "Ir in place of Si", "method": "These results are calculated by density functional theory, in the hybrid HSE06 unless a key names another functional. The film is modelled by 6 periodic cells, with no surface, which were chosen from 32 for a low energy, a wide gap and few dangling bonds. First the learned potential PET-MAD-S 1.6 quenched 1 from the melt at about 60 K/ps, with springs to keep hot anions from pairing; learned NEP potentials quenched 5 from the melt at about 4 K/ps and a chosen density, with springs against gas molecules, and the learned PET-MAD-S 1.6 annealed those. r²SCAN then aged each by keeping whichever of over 100 local disturbances lowered it, and r²SCAN+rVV10 relaxed it to zero stress. Plain r²SCAN then relaxed its atoms once more. Each site is a random Si atom of a cell. The film only relaxes about the defect, and isn't melted or annealed with it, so an impurity that was there during growth may be bonded otherwise. Our plane-wave PAW DFT code relaxed each charge at fixed volume and spin, first in r²SCAN (500 eV) from distorted starts and from the neighbouring charges' structures, and then in HSE06 (450 eV) from the best of those, at the k-point (¼, ¼, ¼), with Γ too for the band edges. Spin–orbit coupling and zero-point motion are left out. Charged cells have Kumagai and Oba's correction, and vertical levels that of Gake et al., both in our own code, with the film's dielectric constants from perturbation theory in r²SCAN, at Γ in one to three of its cells.", "known_error": "In our tests, mostly on vacancies, H and main-group guests in oxides and nitrides, a site's thermodynamic level in HSE06 moved by 0.05 eV in VASP at the same structures (root mean square), by 0.2 in a cell four times as large, and by 0.2 with 60% more starts, which moved a mean of six sites by 0.1. Most hardly moved, and a few by 1 eV or more. Those starts moved HSE06's vertical levels by 0.4 eV, and formation energies in both HSE06 and r²SCAN by 0.2, apart from two sites in Si₃N₄. Where we compared them, HSE06's gaps of such cells lay from about 1.5 eV under measured ones (SiO₂ and AlN) to about 1 over (Nb₂O₅), so whether a level near an edge is in a real film's gap isn't settled.", "check_against_measurements": "We found no measured level of an identified defect in an amorphous nitride. In HSE06, eleven vertical levels in amorphous oxides were 0.9 eV from measured absorption, photoemission and detrapping energies (root mean square), which misses our bar of 0.6, though an absorption also has the attraction that these leave out. The error in a change was 1.2 eV, against 2.1 for predicting none. HSE06's thermodynamic levels in two silicate glasses failed against redox potentials in melts: under 80% of pairs were in order, and changes were worse than predicting none. A melt compensates each charge and these cells don't, and the errors follow the defect's charge, by about 1 eV for each unit.", "definitions": "A level is the Fermi level at which two relaxed charges are equal in energy, whatever barrier lies between them. A vertical level keeps the atoms of its first charge, and has no attraction between electron and hole. Each method's edges are its own highest filled and lowest empty levels of the same cell with nothing added. They can be tail states, and they and the film's own traps can lie on the miscoordinated atoms that a fast quench leaves. U is the level at which a charge gains an electron less that at which it loses one. It is given only at sites where every carrier is on or beside the defect, and the spin on the Ir changes in both steps with no bond between anions made or broken, so its mean needn't be the difference of the mean levels. A carrier counts as spread if under about half of it lies in a sphere of 15 atoms' volume. So small a cell can't hold a shallow, hydrogen-like state. A state with no unpaired electron is spin-restricted. Each method has its own state of each charge, which is the lowest that it found, except that one with a spread carrier has to be 0.7 eV lower to count, and one with a carrier trapped elsewhere 0.5 eV. Charges that weren't tried can be lower, as the film itself can trap further carriers. A bond is any contact within 0.45 Å of the covalent radii's sum that no third atom bridges at over 80°. Formation energies have the Fermi level at the method's own valence edge, and exchange atoms with fcc Ir and Si. They leave out what the glass itself gained, where undoing the defect shows a gain. If the Ir held all the change, its formal valence would be the charge plus 4. An atom's spin or share is that in its Voronoi cell.", "charges_tried": ["+1", "0", "−1", "−2"], "charges_left_out_as_too_large_for_the_cell": ["−3"], "site": "1 of 6", "place_angstrom": [10.28, 10.24, 7.7], "bonds_of_the_Si_that_was_there_in_r2scan": "O at 1.65, N at 1.74, N at 1.75, N at 1.77 Å", "the_host_cells_atoms_by_number_of_bonds_in_r2scan": {"N": {"3": 44}, "O": {"2": 22}, "Si": {"4": 44}}, "structure_before_relaxing_made_from_the_r2scan_host": {"lattice_angstrom": [[11.022, -0.137, 0.061], [-0.137, 10.921, 0.035], [0.061, 0.035, 10.791]], "positions_angstrom": {"N1": [3.45, 0.89, 3.95], "N2": [7.99, 3.3, 9.17], "N3": [1.53, 9.65, 4.34], "N4": [6.12, 5.06, 7.89], "N5": [3.49, 0.44, 9.02], "N6": [10.26, 2.83, 3.14], "N7": [5.55, 7.4, 6.23], "N8": [6.37, 1.04, 4.39], "N9": [5.03, 4.61, 10.49], "N10": [3.64, 9.05, 10.58], "N11": [4.93, 0.68, 6.58], "N12": [4.88, 2.7, 8.5], "N13": [4.54, 2.79, 2.05], "N14": [6.62, 2.12, 0.44], "N15": [1.38, 8.79, 1.58], "N16": [0.16, 9.2, 6.72], "N17": [6.08, 4.74, 2.17], "N18": [4.64, 6.94, 9.14], "N19": [0.5, 1.02, 10.42], "N20": [4.67, 9.4, 4.94], "N21": [1.73, 7.89, 9.53], "N22": [10.86, 1.03, 7.78], "N23": [0.22, 6.28, 5.93], "N24": [6.95, 2.76, 6.6], "N25": [2.53, 2.38, 7.16], "N26": [7.3, 9.43, 4.46], "N27": [10.36, 9.59, 9.31], "N28": [8.84, 5.11, 7.34], "N29": [10.56, 7.89, 3.03], "N30": [3.05, 0.75, 0.91], "N31": [2.53, 7.8, 6.18], "N32": [8.3, 6.75, 2.13], "N33": [10.37, 7.36, 0.24], "N34": [9.1, 0.98, 10.05], "N35": [9.21, 7.87, 5.26], "N36": [0.75, 1.43, 5.12], "N37": [8.6, 5.72, 10.04], "N38": [2.05, 6.96, 3.7], "N39": [0.64, 3.85, 7.04], "N40": [9.26, 0.19, 4.24], "N41": [9.79, 4.44, 0.94], "N42": [3.1, 6.57, 0.95], "N43": [4.09, 9.12, 7.78], "N44": [10.11, 7.2, 8.21], "O45": [8.88, 10.09, 6.84], "O46": [9.87, 9.85, 1.2], "O47": [10.54, 3.34, 9.5], "O48": [2.37, 10.61, 6.56], "O49": [6.84, 0.93, 8.58], "O50": [6.06, 7.17, 3.55], "O51": [3.49, 4.93, 3.18], "O52": [5.25, 3.57, 4.64], "O53": [3.29, 4.76, 8.22], "O54": [2.64, 5.07, 5.75], "O55": [0.96, 5.16, 2.22], "O56": [7.74, 3.3, 3.99], "O57": [2.48, 2.73, 9.91], "O58": [1.22, 2.88, 1.32], "O59": [0.76, 0.7, 2.84], "O60": [7.61, 0.08, 2.02], "O61": [5.17, 0.2, 2.26], "O62": [9.73, 3.52, 5.61], "O63": [5.55, 10.76, 10.72], "O64": [5.86, 6.99, 0.84], "O65": [9.43, 5.41, 3.97], "O66": [7.38, 7.38, 8.23], "Si67": [5.92, 6.76, 7.84], "Si68": [9.25, 3.81, 4.11], "Si69": [10.39, 4.69, 6.56], "Si70": [5.65, 3.52, 0.91], "Si71": [5.9, 1.73, 7.52], "Si72": [6.59, 2.67, 4.93], "Si73": [6.59, 6.4, 2.18], "Si74": [6.31, 0.56, 1.16], "Si75": [4.82, 4.06, 3.15], "Si76": [1.79, 0.45, 4.12], "Si77": [10.37, 7.54, 6.53], "Si78": [-0.01, 8.1, 9.4], "Si79": [3.89, 10.71, 10.58], "Si80": [7.62, 0.06, 3.66], "Si81": [3.29, 2.1, 8.67], "Si82": [8.79, 9.6, 5.28], "Si83": [3.92, 1.23, 2.32], "Si84": [9.26, 6.14, 0.75], "Si85": [4.81, 4.37, 8.78], "Si86": [4.87, 0.24, 4.88], "Si87": [9.22, 4.12, 10.12], "Si88": [6.03, 8.3, 4.73], "Si89": [10.08, 10.69, 10.61], "Si90": [1.87, 6.44, 5.35], "Si91": [4.15, 8.36, 6.25], "Si92": [1.65, 9.28, 5.99], "Si93": [9.28, 7.0, 3.66], "Si94": [0.86, 2.12, 6.69], "Si95": [7.5, 4.04, 7.65], "Si96": [10.61, 1.26, 3.86], "Si97": [2.34, 4.12, 7.06], "Si98": [3.67, 10.72, 7.55], "Si99": [4.69, 6.29, 10.82], "Si100": [10.53, 1.73, 9.34], "Si101": [10.69, 8.48, 1.47], "Si102": [2.33, 8.04, 0.41], "Si103": [8.66, 6.42, 8.5], "Si104": [7.6, 1.76, 9.76], "Si105": [0.05, 3.86, 1.82], "Si106": [1.23, 8.39, 3.25], "Si107": [1.76, 1.75, 0.3], "Si108": [2.42, 5.86, 2.42], "Si109": [3.47, 8.23, 9.07], "Ir110": [10.28, 10.24, 7.7]}}, "gap_in_hse06_ev": 5.14, "gap_in_r2scan_ev": 4.16, "levels": [{"charges": "+1/0", "above_valence_edge_in_hse06_ev": 1.35, "below_conduction_edge_in_hse06_ev": 3.79, "above_valence_edge_in_r2scan_ev": 0.85}, {"charges": "0/−1", "above_valence_edge_in_hse06_ev": 2.76, "below_conduction_edge_in_hse06_ev": 2.38, "above_valence_edge_in_r2scan_ev": 2.22}, {"charges": "−1/−2", "above_valence_edge_in_hse06_ev": 4.14, "below_conduction_edge_in_hse06_ev": 1.0, "above_valence_edge_in_r2scan_ev": 3.42}], "vertical_levels": [{"from_charge": "+1", "to_charge": "0", "above_valence_edge_in_hse06_ev": 2.2, "below_conduction_edge_in_hse06_ev": 2.93}, {"from_charge": "0", "to_charge": "+1", "above_valence_edge_in_hse06_ev": 0.56, "below_conduction_edge_in_hse06_ev": 4.58}, {"from_charge": "0", "to_charge": "−1", "above_valence_edge_in_hse06_ev": 3.54, "below_conduction_edge_in_hse06_ev": 1.6}, {"from_charge": "−1", "to_charge": "0", "above_valence_edge_in_hse06_ev": 1.78, "below_conduction_edge_in_hse06_ev": 3.36}, {"from_charge": "−1", "to_charge": "−2", "above_valence_edge_in_hse06_ev": 4.9, "below_conduction_edge_in_hse06_ev": 0.24}, {"from_charge": "−2", "to_charge": "−1", "above_valence_edge_in_hse06_ev": 2.73, "below_conduction_edge_in_hse06_ev": 2.4}], "u_by_charge_in_hse06_ev": {"0": 1.41, "−1": 1.38}, "states_in_hse06": [{"charge": "+1", "unpaired_electrons": 0, "carriers": "on or beside the defect", "lowest_of_the_charges_tried_at_fermi_levels": "below 1.35 eV", "formation_energy_in_r2scan_ev": 6.09, "correction_included_in_hse06_ev": 0.46, "bonds_of_the_added_Ir": "N at 1.85, O at 1.86, N at 1.89, N at 2.04, N at 2.48 Å", "other_minima": [{"uncorrected_energy_over_this_in_hse06_ev": 0.8, "unpaired_electrons": 2}], "unpaired_electrons_tried_in_either_method": [0, 2, 4], "starts": {"HSE06": 2, "r²SCAN": 10}, "largest_force_ev_per_angstrom": 0.03, "relaxed_positions_of_atoms_that_moved_over_0.15_angstrom": {"N16": [-0.1, 9.3, 6.54], "N22": [10.98, 1.16, 7.81], "N27": [10.58, 9.55, 9.4], "N34": [9.14, 0.8, 9.74], "O45": [8.5, 10.03, 6.8], "Si78": [0.09, 7.97, 9.41], "Si92": [1.5, 9.35, 6.0], "Ir110": [9.96, 10.42, 7.89]}}, {"charge": "0", "unpaired_electrons": 1, "carriers": "on or beside the defect", "lowest_of_the_charges_tried_at_fermi_levels": "above 1.35 eV and below 2.76 eV", "formation_energy_in_r2scan_ev": 6.94, "bonds_of_the_added_Ir": "O at 1.90, N at 1.95, N at 1.96, N at 2.03 Å", "atoms_with_most_spin": [{"atom": "Ir110", "spin": 0.56}, {"atom": "N27", "spin": 0.18, "from_the_added_atom_angstrom": 1.9, "bonds": "Si at 1.71, Si at 1.74, Ir at 1.95 Å"}], "other_minima": [{"uncorrected_energy_over_this_in_hse06_ev": 0.79, "unpaired_electrons": 3}], "unpaired_electrons_tried_in_either_method": [1, 3, 5], "starts": {"HSE06": 2, "r²SCAN": 18}, "largest_force_ev_per_angstrom": 0.047, "relaxed_positions_of_atoms_that_moved_over_0.15_angstrom": {"N16": [-0.09, 9.28, 6.52], "N19": [0.43, 1.15, 10.57], "N22": [11.01, 1.17, 7.87], "N26": [7.27, 9.37, 4.31], "N27": [10.69, 9.58, 9.47], "N34": [9.13, 0.81, 9.8], "N35": [9.08, 7.76, 5.23], "O45": [8.46, 10.01, 6.72], "Si92": [1.5, 9.34, 6.0], "Ir110": [9.93, 10.37, 7.86]}}, {"charge": "−1", "unpaired_electrons": 2, "carriers": "on or beside the defect", "lowest_of_the_charges_tried_at_fermi_levels": "above 2.76 eV and below 4.14 eV", "formation_energy_in_r2scan_ev": 9.15, "correction_included_in_hse06_ev": 0.1, "bonds_of_the_added_Ir": "O at 1.94, N at 1.96, N at 2.03, N at 2.06 Å", "atoms_with_most_spin": [{"atom": "Ir110", "spin": 1.33}, {"atom": "N22", "spin": 0.13, "from_the_added_atom_angstrom": 2.0, "bonds": "Si at 1.67, Si at 1.68, Ir at 2.03 Å"}, {"atom": "N27", "spin": 0.13, "from_the_added_atom_angstrom": 2.0, "bonds": "Si at 1.70, Si at 1.71, Ir at 1.96 Å"}, {"atom": "O45", "spin": 0.13, "from_the_added_atom_angstrom": 1.9, "bonds": "Si at 1.60, Ir at 1.94 Å"}], "other_minima": [{"uncorrected_energy_over_this_in_hse06_ev": 0.03, "unpaired_electrons": 0}], "unpaired_electrons_tried_in_either_method": [0, 2, 4], "starts": {"HSE06": 2, "r²SCAN": 18}, "largest_force_ev_per_angstrom": 0.026, "relaxed_positions_of_atoms_that_moved_over_0.15_angstrom": {"N16": [0.02, 9.13, 6.54], "N21": [1.79, 7.74, 9.55], "N22": [10.74, 1.32, 7.8], "N26": [7.29, 9.37, 4.25], "N27": [10.7, 9.56, 9.5], "N35": [9.08, 7.78, 5.23], "O45": [8.53, 10.19, 6.58], "Si82": [8.76, 9.54, 5.13], "Ir110": [10.02, 10.3, 7.82]}}, {"charge": "−2", "unpaired_electrons": 1, "carriers": "on or beside the defect", "lowest_of_the_charges_tried_at_fermi_levels": "above 4.14 eV", "formation_energy_in_r2scan_ev": 12.57, "correction_included_in_hse06_ev": 0.68, "bonds_of_the_added_Ir": "N at 1.97, O at 1.97, N at 2.01, N at 2.45 Å", "atoms_with_most_spin": [{"atom": "Ir110", "spin": 0.7}, {"atom": "N27", "spin": 0.11, "from_the_added_atom_angstrom": 2.0, "bonds": "Si at 1.68, Si at 1.70, Ir at 1.97 Å"}], "other_minima": [{"uncorrected_energy_over_this_in_hse06_ev": 0.26, "unpaired_electrons": 3}], "unpaired_electrons_tried_in_either_method": [1, 3], "starts": {"HSE06": 2, "r²SCAN": 15}, "largest_force_ev_per_angstrom": 0.02, "relaxed_positions_of_atoms_that_moved_over_0.15_angstrom": {"N3": [1.71, 9.69, 4.22], "N16": [-0.16, 9.1, 5.95], "N21": [1.83, 7.6, 9.54], "N22": [10.74, 1.23, 7.8], "N27": [10.98, 9.5, 9.61], "N34": [9.09, 1.09, 10.21], "N35": [8.93, 7.6, 5.23], "N44": [10.11, 7.34, 8.16], "O45": [8.61, 10.11, 6.72], "O48": [2.23, 10.55, 6.6], "O65": [9.53, 5.35, 3.83], "Si77": [10.25, 7.44, 6.37], "Si78": [0.13, 7.97, 9.44], "Si82": [8.97, 9.49, 5.27], "Si92": [1.49, 9.29, 5.85], "Ir110": [10.11, 10.21, 7.99]}}]}